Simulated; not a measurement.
{"formula": "Zr6MoRh", "space_group": "I4/mmm", "property": "Bader charges", "method": {"name": "r²SCAN, with Bader's analysis of the density", "program": "our DFT code", "known_error": "In our tests on over 100 crystals, our DFT code's and VASP's mean charges of an element differed by 0.01 e in the median, and by about 0.3 e at most, in perchlorates, where our DFT code's match a calculation with all the electrons."}, "notes": ["Sites are numbered by element in the order of the structure's list, and are given only where an element's atoms differ by 0.05 e or more.", "A Bader charge is not an oxidation state: in a salt it's usually smaller, and in an alloy it also counts how the atoms share the space.", "Our own script averages the atoms' charges, and gives any maximum of the density on a bond between two like atoms of a non-metal or metalloid to those atoms.", "Electrons between the atoms, as in an electride, count as an atom's unless the density has a maximum there."], "structure": {"cell": {"a": 4.69, "c": 14.921}, "sites": [["Zr", "4e", 0, 0, 0.2434], ["Zr", "8g", 0, 0.5, 0.1084], ["Mo", "2a", 0, 0, 0], ["Rh", "2b", 0, 0, 0.5]], "relaxed_in": "r²SCAN", "starting_structure": "a calculated one from the Alexandria database"}, "values": {"mean_charges_e": {"Zr": 0.52, "Mo": -1.21, "Rh": -1.88}, "charges_of_unlike_sites_e": {"Zr1": -0.05, "Zr2": 0.8}, "mean_basin_volumes_Å3": {"Zr": 19.6, "Mo": 22.6, "Rh": 24.1}}, "ground_state": {"method": "r²SCAN", "program": "our DFT code", "energy_above_hull_meV_per_atom": 48, "magnetic_order": "none"}, "run_times": {"this_property": ["Our DFT code, r²SCAN single point with Bader charges (8 atoms, 576 k-points): 31 s on 4 vCPUs (AMD EPYC)."]}}